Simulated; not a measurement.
{"formula": "Sr3B2N4", "space_group": "Pm-3m", "property": "shifts of the vibrations at Γ with pressure", "method": {"name": "harmonic modes at Γ, from force constants by perturbation theory in r²SCAN, in cells with 2% less and more volume, with the shape and atoms relaxed", "program": "The DFT code, with our own scripts for the modes and their slopes", "known_error": "In our tests on 14 insulators without moments, half of 62 measured slopes, all under 10 cm⁻¹ per GPa, were met within 0.4, and nine in ten within 1.1."}, "notes": ["A Grüneisen parameter is −d ln ν/d ln V, and a slope is that times the frequency over the bulk modulus, both at zero pressure and 0 K.", "Under 50 cm⁻¹ neither a Grüneisen parameter nor a slope counts as a value, since a small error in the forces can change them much.", "In our tests, two codes' Grüneisen parameters differed by up to 0.15 for lines above 170 cm⁻¹, and mostly by up to 0.4 for those from 90 to 150, and none under 90 was compared. For a line near 90 cm⁻¹ that pressure softens fast, they were −5.9 and −4.4.", "Polar modes are taken at their transverse frequencies.", "The remaining notes are on the crystal's structure and ground state.", "The gap in r²SCAN is typically 20 to 30% too narrow, by our tests."], "caution": "Some of these results are doubtful; see the notes after them.", "values": {"highest_mode_slope_cm-1_per_GPa": 11.6, "highest_mode_gruneisen_parameter": 0.51, "least_gruneisen_parameter_of_modes_from_50_cm-1": -0.06, "modes": [{"frequency_cm-1": 17, "symmetry": "T1g", "allowed_in": "neither Raman nor infrared", "gruneisen_parameter": null, "slope_cm-1_per_GPa": null, "kinetic_energy_and_motion": "Sr 56%, N 44%"}, {"frequency_cm-1": 76, "symmetry": "Eu", "allowed_in": "neither Raman nor infrared", "gruneisen_parameter": 2.7, "slope_cm-1_per_GPa": 2.7, "kinetic_energy_and_motion": "Sr 100%"}, {"frequency_cm-1": 80, "symmetry": "A2u", "allowed_in": "neither Raman nor infrared", "gruneisen_parameter": 3.9, "slope_cm-1_per_GPa": 4.0, "kinetic_energy_and_motion": "Sr 100%"}, {"frequency_cm-1": 84, "symmetry": "T1g", "allowed_in": "neither Raman nor infrared", "gruneisen_parameter": 4.3, "slope_cm-1_per_GPa": 4.7, "kinetic_energy_and_motion": "N 64%, Sr 36%; turns BN₂ groups"}, {"frequency_cm-1": 84, "symmetry": "T2g", "allowed_in": "Raman", "gruneisen_parameter": 3.0, "slope_cm-1_per_GPa": 3.3, "kinetic_energy_and_motion": "Sr 99%"}, {"frequency_cm-1": 113, "symmetry": "T1u", "allowed_in": "infrared", "gruneisen_parameter": 0.7, "slope_cm-1_per_GPa": 1.1, "kinetic_energy_and_motion": "Sr 86%"}, {"frequency_cm-1": 130, "symmetry": "T2g", "allowed_in": "Raman", "gruneisen_parameter": 2.3, "slope_cm-1_per_GPa": 3.9, "kinetic_energy_and_motion": "Sr 94%"}, {"frequency_cm-1": 130, "symmetry": "T2u", "allowed_in": "neither Raman nor infrared", "gruneisen_parameter": 1.7, "slope_cm-1_per_GPa": 2.9, "kinetic_energy_and_motion": "Sr 87%"}, {"frequency_cm-1": 142, "symmetry": "T1u", "allowed_in": "infrared", "gruneisen_parameter": 3.4, "slope_cm-1_per_GPa": 6.3, "kinetic_energy_and_motion": "Sr 59%, N 31%"}, {"frequency_cm-1": 165, "symmetry": "T2u", "allowed_in": "neither Raman nor infrared", "gruneisen_parameter": 1.6, "slope_cm-1_per_GPa": 3.4, "kinetic_energy_and_motion": "N 68%, B 25%; shifts BN₂ groups"}, {"frequency_cm-1": 185, "symmetry": "T1u", "allowed_in": "infrared", "gruneisen_parameter": 0.74, "slope_cm-1_per_GPa": 1.8, "kinetic_energy_and_motion": "Sr 47%, N 39%"}, {"frequency_cm-1": 186, "symmetry": "Eg", "allowed_in": "Raman", "gruneisen_parameter": 0.83, "slope_cm-1_per_GPa": 2.0, "kinetic_energy_and_motion": "Sr 100%"}, {"frequency_cm-1": 196, "symmetry": "A1g", "allowed_in": "Raman", "gruneisen_parameter": 1.16, "slope_cm-1_per_GPa": 2.9, "kinetic_energy_and_motion": "Sr 100%"}, {"frequency_cm-1": 199, "symmetry": "T2g", "allowed_in": "Raman", "gruneisen_parameter": 0.26, "slope_cm-1_per_GPa": 0.7, "kinetic_energy_and_motion": "N 95%; turns BN₂ groups"}, {"frequency_cm-1": 209, "symmetry": "T1u", "allowed_in": "infrared", "gruneisen_parameter": 0.45, "slope_cm-1_per_GPa": 1.2, "kinetic_energy_and_motion": "N 67%, B 26%; shifts BN₂ groups"}, {"frequency_cm-1": 232, "symmetry": "T1g", "allowed_in": "neither Raman nor infrared", "gruneisen_parameter": 2.06, "slope_cm-1_per_GPa": 6.2, "kinetic_energy_and_motion": "N 92%; turns BN₂ groups"}, {"frequency_cm-1": 243, "symmetry": "T2u", "allowed_in": "neither Raman nor infrared", "gruneisen_parameter": 2.21, "slope_cm-1_per_GPa": 7.0, "kinetic_energy_and_motion": "N 67%, B 27%; shifts BN₂ groups"}, {"frequency_cm-1": 300, "symmetry": "T1u", "allowed_in": "infrared", "gruneisen_parameter": 1.43, "slope_cm-1_per_GPa": 5.5, "kinetic_energy_and_motion": "N 63%, B 31%; shifts BN₂ groups"}, {"frequency_cm-1": 317, "symmetry": "T2g", "allowed_in": "Raman", "gruneisen_parameter": 1.28, "slope_cm-1_per_GPa": 5.2, "kinetic_energy_and_motion": "N 98%; turns BN₂ groups"}, {"frequency_cm-1": 319, "symmetry": "T1u", "allowed_in": "infrared", "gruneisen_parameter": 2.12, "slope_cm-1_per_GPa": 8.8, "kinetic_energy_and_motion": "N 59%, B 24%, Sr 18%; shifts BN₂ groups"}, {"frequency_cm-1": 587, "symmetry": "T2u", "allowed_in": "neither Raman nor infrared", "gruneisen_parameter": -0.06, "slope_cm-1_per_GPa": -0.4, "kinetic_energy_and_motion": "B 74%, N 26%; bends BN₂ groups"}, {"frequency_cm-1": 588, "symmetry": "T1u", "allowed_in": "infrared", "gruneisen_parameter": -0.05, "slope_cm-1_per_GPa": -0.4, "kinetic_energy_and_motion": "B 74%, N 26%; bends BN₂ groups"}, {"frequency_cm-1": 611, "symmetry": "T2u", "allowed_in": "neither Raman nor infrared", "gruneisen_parameter": 0.11, "slope_cm-1_per_GPa": 0.8, "kinetic_energy_and_motion": "B 70%, N 29%; bends BN₂ groups"}, {"frequency_cm-1": 615, "symmetry": "T1u", "allowed_in": "infrared", "gruneisen_parameter": 0.13, "slope_cm-1_per_GPa": 1.1, "kinetic_energy_and_motion": "B 67%, N 33%; bends BN₂ groups"}, {"frequency_cm-1": 1056, "symmetry": "Eg", "allowed_in": "Raman", "gruneisen_parameter": 0.28, "slope_cm-1_per_GPa": 3.8, "kinetic_energy_and_motion": "N 100%; stretches B–N symmetrically"}, {"frequency_cm-1": 1061, "symmetry": "A1g", "allowed_in": "Raman", "gruneisen_parameter": 0.28, "slope_cm-1_per_GPa": 3.9, "kinetic_energy_and_motion": "N 100%; stretches B–N symmetrically"}, {"frequency_cm-1": 1105, "symmetry": "Eg", "allowed_in": "Raman", "gruneisen_parameter": 0.62, "slope_cm-1_per_GPa": 8.8, "kinetic_energy_and_motion": "N 100%; stretches B–N symmetrically"}, {"frequency_cm-1": 1113, "symmetry": "A1g", "allowed_in": "Raman", "gruneisen_parameter": 0.62, "slope_cm-1_per_GPa": 8.9, "kinetic_energy_and_motion": "N 100%; stretches B–N symmetrically"}, {"frequency_cm-1": 1724, "symmetry": "T1u", "allowed_in": "infrared", "gruneisen_parameter": 0.41, "slope_cm-1_per_GPa": 9.1, "kinetic_energy_and_motion": "B 72%, N 28%; stretches B–N antisymmetrically"}, {"frequency_cm-1": 1747, "symmetry": "T1u", "allowed_in": "infrared", "gruneisen_parameter": 0.51, "slope_cm-1_per_GPa": 11.6, "kinetic_energy_and_motion": "B 72%, N 28%; stretches B–N antisymmetrically"}], "bulk_modulus_GPa": 77}, "structure": {"cell": {"a": 7.635}, "sites": [["Sr", "1a", 0, 0, 0], ["Sr", "8g", 0.263, 0.263, 0.263], ["B", "3c", 0, 0.5, 0.5], ["B", "3d", 0.5, 0, 0], ["N", "6e", 0.325, 0, 0], ["N", "6f", 0.1753, 0.5, 0.5]], "relaxed_in": "r²SCAN", "starting_structure": "a calculated one from the Materials Project"}, "ground_state": {"method": "r²SCAN", "program": "dft", "energy_above_hull_meV_per_atom": 7, "magnetic_order": "none"}, "notes_on_the_results": {"notes": ["The line at 17 cm⁻¹ would turn imaginary within the range of volume, so its slope holds only close to the relaxed crystal.", "The lowest frequency is too near zero to tell whether the crystal would distort, since for such a vibration a real one under 20 cm⁻¹ can't be told from an imaginary one.", "In its harmonic spectrum, by frozen waves, a mode at Γ or on the zone's boundary is too soft, beside the calculation's noise, to be sure of its frequency or that it's real.", "The remaining notes are on the crystal's structure and ground state.", "The crystal lies 7 meV per atom above another structure of this formula, one from OQMD in space group P2_12_12_1."]}, "run_times": {"this_property": ["r²SCAN relaxation in a fixed cell, 3 runs (27 atoms, 5×5×5 k-mesh): from 9 s (2 steps) to 16 s (4 steps) on 16 vCPUs (AMD EPYC), summing to 36 s.", "r²SCAN DFPT Γ-point phonons with their ground state, 3 runs (27 atoms, 32 k-points): 66 to 79 s each on 16 vCPUs (Intel Xeon), summing to 3.6 min.", "Together these used 68 vCPU-minutes."]}}